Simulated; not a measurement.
{"formula": "ZnF2", "space_group": "P4_2/mnm", "property": "the optical frequencies, with the atoms that move in each", "method": {"name": "lattice dynamics at Γ, starting from the crystal as relaxed in HSE06+D3", "program": "our DFT code", "run_in": "HSE06+D3", "as_run": ["Our DFT code calculated the vibrations at Γ by perturbation theory in HSE06+D3, for the relaxed crystal."], "in_general": "The harmonic frequencies at the zone centre of the primitive cell are calculated in the ground state's own method and magnetic order, for a metal or an insulator. They leave out the longitudinal shift, anharmonicity and the rest of the zone, so they can't show that a crystal is stable. Against 15 or more crystals' measurements, r²SCAN's and HSE06's highest frequency was typically 2 or 3% off, more if soft. Our DFT code gives the force constants, or VASP the forces on displaced atoms, from which our own scripts take them. The scripts impose the crystal's symmetry and the acoustic sum rule, and find the modes."}, "notes": ["Our DFT code calculated the vibrations at Γ by perturbation theory in HSE06+D3, for the relaxed crystal."], "structure": {"cell": {"a": 4.702, "c": 3.135}, "sites": [["Zn", "2a", 0, 0, 0], ["F", "4f", 0.3033, 0.3033, 0]], "relaxed_in": "HSE06+D3", "starting_structure": "a measured one from the Crystallography Open Database"}, "values": {"lowest_optical_vibration_at_Γ_in_cm⁻¹": 63, "highest_vibration_at_Γ_without_the_longitudinal_shift_in_cm⁻¹": 527}, "notes_on_the_results": {"notes": ["Optical vibrations at Γ in cm⁻¹, each with the element that has the largest share of its kinetic energy: 63 (100% F), 120 (84% Zn), 169 (×2, 72% F), 248 (×2, 100% F), 248 (×2, 98% Zn), 258 (100% F), 293 (63% F), 346 (100% F), 359 (84% F), 387 (×2, 89% F), 527 (100% F). In a polar crystal these are the transverse frequencies.", "Each element's frequency in cm⁻¹, if one of its atoms moved in every primitive cell, all in step, with the other atoms held, as a root mean square over sites and directions: Zn 197 and F 298. That leaves out the forces between an atom and its own copies, the nearest 3.1 Å away, so an atom that moved alone could be far faster. The root mean square of all the frequencies at Γ, with the three acoustic ones as zero, is 269 cm⁻¹."]}, "run_times": {"this_calculation": ["Our DFT code, HSE06+D3 DFPT Γ-point phonons with their ground state (6 atoms, 128 k-points): 65 s on 16 vCPUs (Intel Xeon)."]}}